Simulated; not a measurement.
{"formula": "NbRh", "space_group": "P2/m", "property": "optical response and colour of a metal", "method": {"name": "r²SCAN", "program": "dft", "known_error": "In our tests on 21 metals, its reflectance near 633 nm missed the measured one by 4 percentage points in the median, but by 19 to 28 in copper, TiN and AuAl₂, and in an earlier test by 38 in VN."}, "notes": ["The spectrum is that of independent particles, without local fields or spin–orbit coupling. The free electrons' damping isn't calculated, but taken as 0.1 eV. The transitions between bands are smeared by 0.1 eV, and their lifetimes, which would smooth peaks and dips, are left out.", "A reflectance is a flat surface's at normal incidence, and the colour is that of its mirror reflection in daylight. They and ε are means over polarisations. The film is free-standing and has that mean ε, and the sunlight is AM1.5G. The sphere is far smaller than the wavelength, and a value for a range is a mean over photon energy.", "The lowest plasmon is taken as the first energy at which ε₁ rises through zero with an ε₂ under 2, or under 5 if that zero is sharp. The strongest peak of energy loss can lie far higher. Over 8 eV ε₁ often grazes zero, so the plasmon can be many eV wide, and another zero could have counted. Its energy hasn't been tested against measurement.", "The remaining notes are on the crystal's structure and ground state.", "A real form can lie above another if it is made at high pressure or temperature. DFT can also misrank two forms, as r²SCAN puts rutile above anatase, and hcp Co above bcc."], "caution": "The crystal's structure or ground state is in some doubt; see the notes after the results.", "values": {"unscreened_plasma_energy_of_free_electrons_eV": 5.48, "least_unscreened_plasma_energy_over_polarisations_eV": 4.26, "polarisation_of_plasmon_and_onset": "in the direction in which the crystal conducts best", "lowest_plasmon_eV": 10.05, "interband_onset_eV": null, "reflectance_percent": {"450 nm": 57, "550 nm": 59, "633 nm": 62, "650 nm": 62}, "permittivity_at_633_nm": {"ε1": -6.0, "ε2": 28}, "interband_ε2": {"0.5 eV": 103, "0.75 eV": 65, "1 eV": 47, "1.25 eV": 37, "1.5 eV": 34, "2 eV": 26, "3 eV": 21, "5 eV": 13}, "plasmonic_quality_−ε1/ε2_at_633_nm": 0.22, "colour_CIELAB": {"L*": 82, "a*": 1, "b*": 2, "C*": 2}, "sunlight_absorbed_by_an_opaque_piece_percent": 34, "daylight_through_a_10_nm_film_percent": 17, "width_of_hyperbolic_range_eV": 0.0, "absorption_of_a_small_sphere_in_water_um2_per_um3": {"400 to 700 nm": 11, "700 to 1350 nm": 3.9}, "mean_interband_ε2_from_800_to_2500_nm": 53}, "structure": {"cell": {"a": 4.867, "b": 2.838, "c": 7.017, "beta": 104.03}, "sites": [["Nb", "1a", 0, 0, 0], ["Nb", "2m", 0.2554, 0, 0.6654], ["Rh", "1e", 0.5, 0.5, 0], ["Rh", "2n", 0.2557, 0.5, 0.333]], "relaxed_in": "r²SCAN", "starting_structure": "a calculated one from the Materials Project"}, "ground_state": {"method": "r²SCAN", "program": "dft", "energy_above_hull_meV_per_atom": 18, "magnetic_order": "none"}, "notes_on_the_results": {"notes": ["The free electrons' plasma energy is 5.48 eV (6.1 at 4° from a, 5.9 along b and 4.3 nearly perpendicular to the ab plane). The plasmon is given for light polarised in the direction in which the crystal conducts best. That polarisation's ε₁ first rises through zero at 1.93 eV, but with an ε₂ of 22 that is too damped to count as a plasmon. The lowest zero that is sharp, or has little loss, is the plasmon at 10.05 eV.", "For light polarised in the direction in which the crystal conducts best, the ε₂ of the transitions between bands is already over 1 at 0.3 eV, the lowest energy that is looked at, so no onset is given. A clear window, in which it stays under 1 just above the plasmon, is looked for only where the plasmon lies under 5 eV.", "At 633 nm, by axis, ε is −12 + 32i at 15° from c, −9.4 + 32i along b and 3.0 + 19i at 29° from a. Depending on the polarisation, the reflectance runs from 51 to 68%, a contrast of 17 points.", "The absorption of a small sphere of it in water has no strong, clear peak between 0.5 and 5 eV, but rises to 38 μm² per μm³ by 5 eV. The sphere's plasmon needs ε₁ near −3.5 and a small ε₂.", "From 1.78 eV to 3.82 eV, ε₁ is negative for one polarisation and positive for another. But to count as hyperbolic it has to be larger in size than ε₂ in both, and no such range is 0.05 eV wide. Within that stretch it comes nearest at 2.66 eV, where ε is −6.7 + 23i along b and 5.8 + 20i at 25° from a.", "The remaining notes are on the crystal's structure and ground state.", "Another structure of this formula, a measured one (COD 2310202) in space group P4/mmm, lies 18 meV per atom below the crystal."]}, "run_times": {"this_property": ["r²SCAN single point with independent-particle optics (6 atoms, 630 k-points, 59 empty bands): 49 min on 4 vCPUs (AMD EPYC)."]}}